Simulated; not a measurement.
{"formula": "Mg2V4O9", "space_group": "C2/c", "property": "relaxed structure and formation energy", "method": {"name": "r²SCAN", "program": "dft", "known_error": "On oxides and halides in our tests, it missed measured formation enthalpies by 0.07 eV per atom and volumes by 1% on average. Its competing phases and elements may have used any of our builds. Put on one zero, their energies agreed within 0.13 meV per atom in nine of ten, but about one magnetic run in fifty ended in another state."}, "notes": ["A learned potential took the relaxation's first steps, and DFT finished it. No distortion of lower symmetry was looked for, except any that an order of spins or orbitals brings, so the crystal may be unstable against one.", "The hull is built from a list of measured and predicted phases of these elements, in the same method. Most of those were relaxed by a learned potential and then loosely by DFT, which in a few left the potential's cell as it was.", "In our tests the cohesive energies of 22 transition metals missed by 0.4 eV per atom on average, and a compound carries its elements' errors in proportion.", "The states at the Fermi level are averaged over about 0.1 eV.", "A label such as V1 counts that element's sites, in the structure's order.", "The formation energy is relative to hcp Mg, bcc V and O₂ molecules.", "Our list of phases has no other structure of this formula, so none was compared.", "Without a U, r²SCAN can turn an insulating oxide or halide with moments into a metal.", "r²SCAN can give a metal moments that are too large, or that the real one lacks, and can choose the wrong order."], "values": {"formation_energy_eV_per_atom": -2.74, "energy_above_hull_meV_per_atom": 23, "cohesive_energy_eV_per_atom": 5.92, "band_gap_eV": 0.0, "states_at_fermi_level_per_eV_per_atom": 0.24, "unenhanced_sommerfeld_coefficient_mJ_per_K2_per_mol_of_atoms": 0.57, "density_g_per_cm3": 4.44, "volume_Å3_per_atom": 9.87, "magnetic_order": "ferromagnetic", "kind_of_order_is_decided_in_this_method": true, "net_moment_μB_per_formula_unit": 6.0, "dimensions_of_bonding": 3, "is_polar": false, "nearest_neighbours_Å": {"V–O": 1.85, "Mg–O": 2.01}, "neighbours": {"Mg": "6 O at 2.01 to 2.17 Å [MgO₆ octahedron, angles 81 to 103°]", "V1 and V2": "6 O at 1.85 to 2.08 Å [VO₆ octahedron, uneven bonds, angles 76 to 102°]", "O1 and O3": "2 V at 1.85 to 1.94 Å and 2 Mg at 2.12 to 2.17 Å", "O2, O4 and O5": "3 V at 1.87 to 2.08 Å and 1 Mg at 2.01 to 2.02 Å"}, "shortest_distances_of_other_pairs_Å": {"V–V": 2.79, "Mg–Mg": 2.82, "Mg–V": 2.92}, "lowest_mixture_of_other_formulas": [{"formula": "MgVO3", "space_group": "Cmcm", "share_of_atoms": 0.5, "formation_energy_eV_per_atom": -2.814, "structure_is_from": "the Materials Project"}, {"formula": "V3O5", "space_group": "C2/c", "share_of_atoms": 0.267, "formation_energy_eV_per_atom": -2.672, "structure_is_from": "the Materials Project"}, {"formula": "MgV2O4", "space_group": "Fd-3m", "share_of_atoms": 0.233, "formation_energy_eV_per_atom": -2.759, "structure_is_from": "the Materials Project"}], "energy_above_that_mixture_meV_per_atom": 23}, "structure": {"cell": {"a": 8.646, "b": 4.998, "c": 13.709, "beta": 90.32}, "sites": [["Mg", "8f", -0.0015, 0.0086, 0.3528], ["V", "8f", 0.1623, 0.5058, 0.0176], ["V", "8f", 0.1648, 0.4885, 0.8139], ["O", "4e", 0, 0.3244, 0.25], ["O", "8f", 0.0079, 0.3557, 0.9163], ["O", "8f", 0.163, 0.1605, 0.7509], ["O", "8f", 0.1733, 0.2083, 0.4177], ["O", "8f", 0.1881, 0.1605, 0.0804]], "relaxed_in": "r²SCAN", "before_relaxation": {"source": "a calculated one from the Alexandria database", "space_group": "C2/c", "cell": {"a": 8.962, "b": 5.044, "c": 14.045, "beta": 90.93}, "sites": [["Mg", "8f", 0.0002, 0.0043, 0.3494], ["V", "8f", 0.162, 0.4973, 0.0171], ["V", "8f", 0.1672, 0.4962, 0.8109], ["O", "4e", 0, 0.3132, 0.25], ["O", "8f", 0.011, 0.3567, 0.9218], ["O", "8f", 0.1558, 0.1533, 0.7512], ["O", "8f", 0.1761, 0.2139, 0.421], ["O", "8f", 0.1836, 0.1778, 0.0795]]}}, "notes_on_the_results": {"notes": ["Through its 6 O, Mg shares a face with 1 Mg, edges with 3 V, and corners with 9 V. Through its 6 O, V1 shares a face with 1 V, edges with 3 V, and corners with 6 Mg and 3 V (V–O–V 135 to 137°). Through its 6 O, V2 shares a face with 1 V, edges with 3 Mg, and corners with 3 Mg and 6 V (V–O–V 121 to 137°)."]}, "run_times": {"relaxation_and_ground_state": ["The learned potential PET-OMat, first guess at the structure, which DFT may not use (30 atoms): 11 s on 4 vCPUs (AMD EPYC).", "r²SCAN single point, 2 runs (spin-polarised): 11 s (30 atoms, 30 k-points) and 1.7 min (60 atoms, 144 k-points) on 16 vCPUs (AMD EPYC).", "r²SCAN relaxation, 5 runs (spin-polarised): from 62 s to 2.0 min (both of those: 60 atoms, 60 k-points, 9 steps) on 16 vCPUs (AMD EPYC), summing to 7.4 min.", "r²SCAN single point, 14 runs (light settings): from 37 s (30 atoms, 96 k-points, spin-polarised) to 4.0 min (30 atoms, 98 k-points, spin-polarised) on 4 vCPUs, summing to 23 min.", "r²SCAN single point, 4 runs (spin-polarised): from 3 s (30 atoms, 98 k-points, light settings) to 6 s (60 atoms, 144 k-points) on one H100 GPU, summing to 18 s.", "r²SCAN single point, 4 runs (spin-polarised): from 19 s (60 atoms, 48 k-points, light settings) to 66 s (120 atoms, 24 k-points, light settings) on 16 vCPUs, summing to 2.6 min.", "r²SCAN relaxation, 3 runs (spin-polarised): from 92 s (60 atoms, 60 k-points, 9 steps) to 2.1 min (60 atoms, 60 k-points, 12 steps) on 16 vCPUs, summing to 5.6 min.", "r²SCAN relaxation (30 atoms, 288 k-points, spin-polarised, 2 steps): 4 s on one H100 GPU.", "r²SCAN single point with band energies, 2 runs (30 atoms, 288 k-points, spin-polarised): 2.1 min (bands at 55 k-points) and 3.1 min (bands at 215 k-points) on 16 vCPUs (Intel Xeon).", "Together these used 7.6 vCPU-hours and 22 s of an H100."]}}